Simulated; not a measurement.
{"formula": "Y4Ni2Zn3", "space_group": "P2/m", "property": "relaxed structure and formation energy", "method": {"name": "r²SCAN", "program": "dft", "known_error": "On alloys and other crystals with few anions or none in our tests, it missed measured formation enthalpies by 0.05 eV per atom and volumes by 1.5% on average. Its competing phases and elements may have used any of our builds. Put on one zero, their energies agreed within 0.13 meV per atom in nine of ten, but about one magnetic run in fifty ended in another state."}, "notes": ["A learned potential took the relaxation's first steps, and DFT finished it. No distortion of lower symmetry was looked for, except any that an order of spins or orbitals brings, so the crystal may be unstable against one.", "The hull is built from a list of measured and predicted phases of these elements, in the same method. Most of those were relaxed by a learned potential and then loosely by DFT, which in a few left the potential's cell as it was.", "In our tests the cohesive energies of 22 transition metals missed by 0.4 eV per atom on average, and a compound carries its elements' errors in proportion.", "The states at the Fermi level are averaged over about 0.1 eV.", "A label such as Y1 counts that element's sites, in the structure's order.", "The formation energy is relative to hcp Y (ferromagnetic in r²SCAN, unlike the real metal; the moments lower that metal by about 40 meV per Y atom), ferromagnetic fcc Ni and hcp Zn.", "Our list of phases has no other structure of this formula, so none was compared."], "structure": {"cell": {"a": 7.039, "b": 3.574, "c": 7.627, "beta": 105.55}, "sites": [["Y", "2m", 0.078, 0, 0.7191], ["Y", "2m", 0.3915, 0, 0.2064], ["Ni", "2n", 0.3405, 0.5, 0.8947], ["Zn", "1b", 0, 0.5, 0], ["Zn", "2n", 0.3075, 0.5, 0.5214]], "relaxed_in": "r²SCAN", "before_relaxation": {"source": "a calculated one, made by putting other elements into a structure from the Materials Project or the Crystallography Open Database and relaxing it with the learned potential PET-OMat", "space_group": "P2/m", "cell": {"a": 7.085, "b": 3.605, "c": 7.629, "beta": 106}, "sites": [["Y", "2m", 0.0772, 0, 0.72], ["Y", "2m", 0.3953, 0, 0.2075], ["Ni", "2n", 0.3393, 0.5, 0.8952], ["Zn", "1b", 0, 0.5, 0], ["Zn", "2n", 0.3009, 0.5, 0.5179]]}}, "values": {"formation_energy_eV_per_atom": -0.38, "energy_above_hull_meV_per_atom": 28, "cohesive_energy_eV_per_atom": 3.74, "band_gap_eV": 0.0, "states_at_fermi_level_per_eV_per_atom": 0.63, "unenhanced_sommerfeld_coefficient_mJ_per_K2_per_mol_of_atoms": 1.48, "density_g_per_cm3": 6.01, "volume_Å3_per_atom": 20.54, "magnetic_order": "none", "dimensions_of_bonding": 3, "is_polar": false, "nearest_neighbours_Å": {"Ni–Ni": 2.38, "Y–Ni": 2.66, "Ni–Zn": 2.72}, "neighbours": {"Y1": "2 Ni at 2.66 Å (84° apart), 6 Zn (2 at 2.95, 2 at 3.06 and 2 at 3.35 Å) and 5 Y at 3.23 to 3.62 Å", "Y2": "4 Ni (2 at 2.85 and 2 at 2.92 Å), 6 Zn (2 at 3.10, 2 at 3.17 and 2 at 3.31 Å) and 4 Y (1 at 3.50, 2 at 3.57 and 1 at 3.62 Å)", "Ni": "1 Ni at 2.38 Å, 6 Y (2 at 2.66, 2 at 2.85 and 2 at 2.92 Å) and 2 Zn at 2.72 and 2.79 Å", "Zn1": "2 Ni at 2.72 Å and 8 Y (4 at 2.95 and 4 at 3.31 Å)", "Zn2": "1 Ni at 2.79 Å, 1 Zn at 2.82 Å and 8 Y at 3.06 to 3.35 Å"}, "lowest_mixture_of_other_formulas": [{"formula": "Y2Ni2Zn", "space_group": "Immm", "share_of_atoms": 0.556, "formation_energy_eV_per_atom": -0.426, "structure_is_by_analogy": true}, {"formula": "YZn", "space_group": "Pm-3m", "share_of_atoms": 0.444, "formation_energy_eV_per_atom": -0.385, "structure_is_from": "the Materials Project"}], "energy_above_that_mixture_meV_per_atom": 28}, "notes_on_the_results": {"notes": ["No lower state came from starting with parallel spins."]}, "run_times": {"relaxation_and_ground_state": ["r²SCAN single point, 2 runs (9 atoms): 14 s (180 k-points, light settings) and 15 s (48 k-points, spin-polarised) on 4 vCPUs (AMD EPYC).", "r²SCAN single point, 3 runs (9 atoms): from 8 s (180 k-points, spin-polarised, light settings) to 12 s (504 k-points) on 16 vCPUs (AMD EPYC), summing to 31 s.", "r²SCAN relaxation, 2 runs (9 atoms): 14 s (210 k-points, 5 steps) and 18 s (504 k-points, 4 steps) on 16 vCPUs (AMD EPYC).", "r²SCAN single point with band energies (9 atoms, 240 k-points, bands at 327 k-points): 14 s on 16 vCPUs (AMD EPYC).", "Together these used 22 vCPU-minutes."]}}